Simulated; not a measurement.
{"formula": "Rb4PoSe", "space_group": "P4/mmm", "property": "relaxed structure and formation energy", "method": {"name": "r²SCAN+rVV10", "program": "our DFT code", "known_error": "On compounds with a large volume per atom in our tests, it missed measured formation enthalpies by 0.06 eV per atom and volumes by 1.7% on average."}, "notes": ["A learned potential took the relaxation's first steps, and DFT finished it. No distortion of lower symmetry was looked for, except any that an order of spins or orbitals brings, so the crystal may be unstable against one.", "The values with spin–orbit coupling rest on a further run, with no atom moved. All the others leave it out. In our tests on six compounds, our DFT code and VASP differed by 0.01 eV per atom on average in the coupling's effect on the formation energy.", "The hull is built from a list of measured and predicted phases of these elements, in the same method. Most of those were relaxed by a learned potential and then loosely by DFT, which in a few left the potential's cell as it was.", "Without spin–orbit coupling, which lowers free atoms of Tl, Pb, Bi and Po, the cohesive energy is too high.", "The density takes Po's mass number as 209.", "Our list of phases has no other structure of this formula, so none was compared.", "Nearly all the compounds of Po from which the hull is built are copies of like elements' compounds, so a missing competing phase is likelier than usual.", "Polonium has no stable isotope, so this crystal is radioactive.", "Without spin–orbit coupling, the gap in r²SCAN+rVV10 of a compound of Pb, Bi or Po can be far wider than the real one, as it is in PbTe and Bi₂Te₃.", "With spin–orbit coupling a gap in r²SCAN+rVV10 is usually too narrow, so it needn't be nearer the real one than the gap without."], "values": {"formation_energy_eV_per_atom": -1.147, "energy_above_hull_meV_per_atom": 19, "cohesive_energy_eV_per_atom": 2.56, "band_gap_eV": 1.83, "gap_is_direct": true, "least_direct_gap_eV": 1.83, "density_g_per_cm3": 3.64, "volume_Å3_per_atom": 47.85, "magnetic_order": "none", "formation_energy_with_spin_orbit_eV_per_atom": -1.114, "band_gap_with_spin_orbit_eV": 1.33, "least_direct_gap_with_spin_orbit_eV": 1.33, "dimensions_of_bonding": 3, "is_polar": false, "nearest_neighbours_Å": {"Rb–Se": 3.52, "Rb–Po": 3.68}, "neighbours": {"Rb": "2 Se at 3.52 Å and 2 Po at 3.68 Å", "Po": "8 Rb at 3.68 Å [cube]", "Se": "8 Rb at 3.52 Å [SeRb₈ cube]"}, "shortest_distances_of_other_pairs_Å": {"Rb–Rb": 3.9}, "lowest_mixture_of_other_formulas": [{"formula": "Rb2Po", "space_group": "Pnma", "share_of_atoms": 0.5, "formation_energy_eV_per_atom": -1.068, "structure_is_by_analogy": true}, {"formula": "Rb2Se", "space_group": "Pnma", "share_of_atoms": 0.5, "formation_energy_eV_per_atom": -1.264, "structure_is_by_analogy": true}], "energy_above_that_mixture_meV_per_atom": 19}, "structure": {"cell": {"a": 5.856, "c": 8.372}, "sites": [["Rb", "4i", 0, 0.5, 0.267], ["Po", "1a", 0, 0, 0], ["Se", "1d", 0.5, 0.5, 0.5]], "relaxed_in": "r²SCAN+rVV10", "before_relaxation": {"source": "a guess, made by putting other elements into another crystal's structure, with its cell estimated from like compounds, by learned potentials and a fit to DFT's volumes", "space_group": "P4/mmm", "cell": {"a": 5.891, "c": 8.351}, "sites": [["Rb", "4i", 0, 0.5, 0.2632], ["Po", "1a", 0, 0, 0], ["Se", "1d", 0.5, 0.5, 0.5]]}}, "notes_on_the_results": {"notes": ["The formation energy is relative to bcc Rb, simple cubic Po and trigonal Se.", "The Rb₂Se in the mixture lies 3 meV per atom below a measured form, which is in space group Fm-3m (COD 1535077).", "The relaxed crystal is itself among the listed phases, one built by analogy with a form of Rb₄TeSe.", "No moments survive from a start with parallel spins.", "The band gap is direct, at Γ."]}, "run_times": {"relaxation_and_ground_state": ["The learned potential PET-MAD, first guess at the structure, which DFT may not use (6 atoms): 14 s on 4 vCPUs (AMD EPYC).", "Our DFT code, r²SCAN+rVV10 single point, 2 runs (6 atoms, 36 k-points): 11 s and 29 s (spin-polarised) on 4 vCPUs (Intel Xeon).", "Our DFT code, r²SCAN+rVV10 relaxation (6 atoms, 36 k-points, 12 steps): 98 s on 4 vCPUs (Intel Xeon).", "Our DFT code, r²SCAN+rVV10 relaxation (6 atoms, 150 k-points, 2 steps): 15 s on 16 vCPUs (AMD EPYC).", "Our DFT code, r²SCAN+rVV10 single point with band energies, 2 runs (6 atoms, 36 k-points): 18 s (bands at 31 k-points) and 26 s (bands at 64 k-points) on 4 vCPUs (Intel Xeon).", "Our DFT code, r²SCAN+rVV10+SOC single point with band energies, 2 runs (6 atoms, 36 k-points): 27 s (bands at 10 k-points) and 44 s (with a search for the band edges over many further k-points) on 16 vCPUs.", "Together these used 36 vCPU-minutes."]}}